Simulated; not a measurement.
{"formula": "BaBe2Si2O7", "space_group": "Pmn2_1", "property": "piezoelectric response", "method": {"name": "r²SCAN, from the Berry phases and stresses of strained cells, the Born charges and the vibrations at Γ, at 0 K", "program": "dft", "known_error": "In our tests of r²SCAN on three crystals like wurtzite, d₃₃ was 2 to 20% from the measured one, and a soft crystal's coefficients, or those whose electrons' and atoms' parts largely cancel, can be much further off."}, "notes": ["The coefficients are the independent ones of one domain, in Voigt's notation, with x along a and y in the plane of a and b. e is for a held strain, and d for a free crystal. Both change sign in the inverted crystal.", "The remaining notes are on the crystal's structure and ground state.", "The gap in r²SCAN is typically 20 to 30% too narrow, by our tests."], "caution": "Some of these results are doubtful; see the notes after them.", "structure": {"cell": {"a": 11.648, "b": 4.918, "c": 4.675}, "sites": [["Ba", "2a", 0, 0.2027, 0], ["Be", "4b", 0.2491, 0.8308, 0.007], ["Si", "4b", 0.1285, 0.675, 0.5209], ["O", "2a", 0, 0.7751, 0.4093], ["O", "4b", 0.133, 0.7302, 0.8603], ["O", "4b", 0.1394, 0.3553, 0.4522], ["O", "4b", 0.2231, 0.8663, 0.3579]], "relaxed_in": "r²SCAN", "starting_structure": "a measured one from the Crystallography Open Database"}, "values": {"largest_longitudinal_e_C_per_m2": 0.77, "largest_longitudinal_d_pC_per_N": 3.6, "largest_shear_d_pC_per_N": 2.6, "size_of_hydrostatic_d_pC_per_N": 5.0, "largest_longitudinal_g_mV_m_per_N": 44.7, "largest_thickness_coupling_k2_percent": 3.7, "largest_shear_thickness_coupling_k2_percent": 0.5, "largest_clamped_film_e31f_C_per_m2": 0.28, "largest_harvesting_figure_GPa": 0.97, "e_C_per_m2": {"e15": 0.04, "e24": -0.01, "e31": 0.32, "e32": 0.28, "e33": 0.77}, "d_pC_per_N": {"d15": 0.6, "d24": -0.2, "d31": 1.0, "d32": 0.3, "d33": 3.6}, "elastic_constants_GPa": {"C11": 175, "C12": 54.3, "C13": 33.9, "C22": 203, "C23": 42.7, "C33": 200, "C44": 65.1, "C55": 71.0, "C66": 66.6}}, "ground_state": {"method": "r²SCAN", "program": "dft", "energy_above_hull_meV_per_atom": 0, "magnetic_order": "none"}, "notes_on_the_results": {"notes": ["The longitudinal e is largest in size along c, at +0.77 C/m². Of that, −0.35 comes from the electrons with the atoms held, and +1.12 from the atoms' shifts, to which the vibration at 109 cm⁻¹ (56% Ba, 30% O and 10% Si, by kinetic energy) gives +0.64.", "A plate's most nearly longitudinal thickness vibration has a coupling k² of up to 3.7%, with the plate's normal along c. Along it, the static permittivity with the cell held is 8.7, and the stiffness against stretching is 200 GPa. A shear thickness vibration's k² is up to 0.5%, with the normal along (x, y, z) = (0.00, 0.65, 0.76). Its motion is along (x, y, z) = (0.00, 0.78, −0.63), with an e of 0.18 C/m² in size and a stiffness at zero field of 79.0 GPa. The static permittivity along that normal is 8.9.", "In a film that its substrate holds in the plane, the transverse coefficient e₃₁,f, which is the charge on its faces for a stretch in the plane, is up to 0.28 C/m² in size, with the film's normal along (x, y, z) = (0.00, 0.79, 0.61). With that normal, e₃₁,f is +0.28 C/m² for a stretch along (x, y, z) = (0.00, −0.61, 0.79), against +0.14 for one across that. Of the +0.28, −0.26 comes from the electrons with the atoms held, and +0.54 from the atoms' shifts. The harvesting figure e₃₁,f²/ε is up to 0.97 GPa, with the normal along (x, y, z) = (0.00, 0.79, 0.61), where the film's relative permittivity is 9.1.", "In size, the largest longitudinal d is 3.6 pC/N, along c. The largest voltage coefficient g of a plate with electrodes on its faces, which is d over the free crystal's permittivity, both along its normal, is 44.7 mV m/N, along c. The largest shear coefficient of any cut is 2.6 pC/N in size, with the field along (x, y, z) = (0.00, 0.57, 0.82), and the shear in a plane that contains the field. The hydrostatic coefficient, which is the polarisation that an equal pressure on all sides gives, is 5.0 pC/N in size. For a field along the polar axis, in whichever sense gives the larger result, the least of the three principal strain coefficients is 0.3 pC/N. That is no further from zero than its error of 0.8 pC/N, so its sign isn't settled."]}, "run_times": {"this_property": ["r²SCAN DFPT Γ-point phonons, permittivity and Born charges with their ground state (24 atoms, 32 k-points, further k-points of its own for the field's response): 42 s on 16 vCPUs (AMD EPYC).", "r²SCAN single point with Berry-phase polarisation (24 atoms, 90 k-points): 14 s on 4 vCPUs (AMD EPYC).", "r²SCAN single point with Berry-phase polarisation, 6 runs (24 atoms, 90 k-points): 9 to 10 s each on 16 vCPUs (AMD EPYC), summing to 55 s.", "Together these used 27 vCPU-minutes."]}}